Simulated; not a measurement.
{"formula": "NbMnFeAl", "space_group": "F-43m", "property": "relaxed structure and formation energy", "method": {"name": "r²SCAN", "program": "dft", "known_error": "On magnetic metals in our tests, it missed measured formation enthalpies by 0.08 eV per atom and volumes by 2% on average. Its competing phases and elements may have used any of our builds. Put on one zero, their energies agreed within 0.13 meV per atom in nine of ten, but about one magnetic run in fifty ended in another state."}, "notes": ["A learned potential took the relaxation's first steps, and DFT finished it. No distortion of lower symmetry was looked for, except any that an order of spins or orbitals brings, so the crystal may be unstable against one.", "The hull is built from a list of measured and predicted phases of these elements, in the same method. Most of those were relaxed by a learned potential and then loosely by DFT, which in a few left the potential's cell as it was.", "In our tests the cohesive energies of 22 transition metals missed by 0.4 eV per atom on average, and a compound carries its elements' errors in proportion.", "The states at the Fermi level are averaged over about 0.1 eV.", "Our list of phases has no other structure of this formula, so none was compared.", "r²SCAN puts the magnetic metals Cr, Fe and Co too low in energy beside many of their compounds, so one that has been made can seem unstable, most of all where that element is among its competing phases. In our tests, the formation energies of CoSb, Co₂P, Zr₂Co, HfCo₂, FeGe, FeSi and Cr₃Si lay about 0.1 to 0.2 eV per atom above measured ones, but those of Pt's alloys with Cr or Fe (CrPt₃, FePt, FePt₃ and Fe₃Pt) lay about as far below.", "r²SCAN can give a metal moments that are too large, or that the real one lacks, and can choose the wrong order."], "values": {"formation_energy_eV_per_atom": -0.2, "energy_above_hull_meV_per_atom": 41, "cohesive_energy_eV_per_atom": 4.68, "band_gap_eV": 0.0, "states_at_fermi_level_per_eV_per_atom": 0.28, "unenhanced_sommerfeld_coefficient_mJ_per_K2_per_mol_of_atoms": 0.67, "density_g_per_cm3": 6.6, "volume_Å3_per_atom": 14.5, "magnetic_order": "ferrimagnetic", "kind_of_order_is_decided_in_this_method": true, "net_moment_μB_per_formula_unit": 4.99, "dimensions_of_bonding": 3, "is_polar": false, "nearest_neighbours_Å": {"Mn–Al": 2.66, "Nb–Fe": 2.66, "Nb–Mn": 2.66}, "neighbours": {"Nb": "4 Mn at 2.66 Å, 4 Fe at 2.66 Å and 6 Al at 3.07 Å", "Mn": "4 Nb at 2.66 Å, 4 Al at 2.66 Å and 6 Fe at 3.07 Å", "Fe": "4 Nb at 2.66 Å, 4 Al at 2.66 Å and 6 Mn at 3.07 Å", "Al": "4 Mn at 2.66 Å, 4 Fe at 2.66 Å and 6 Nb at 3.07 Å"}, "lowest_mixture_of_other_formulas": [{"formula": "Mn2NbAl", "space_group": "Fm-3m", "share_of_atoms": 0.4, "formation_energy_eV_per_atom": -0.233, "structure_is_from": "the Materials Project"}, {"formula": "Nb2FeAl3", "space_group": "P6_3/mmc", "share_of_atoms": 0.3, "formation_energy_eV_per_atom": -0.408, "structure_is_from": "Alexandria"}, {"formula": "NbMnFe4", "space_group": "F-43m", "share_of_atoms": 0.3, "formation_energy_eV_per_atom": -0.086, "structure_is_from": "Alexandria"}], "energy_above_that_mixture_meV_per_atom": 41}, "structure": {"cell": {"a": 6.145}, "sites": [["Nb", "4a", 0, 0, 0], ["Mn", "4c", 0.25, 0.25, 0.25], ["Fe", "4d", 0.75, 0.75, 0.75], ["Al", "4b", 0.5, 0.5, 0.5]], "relaxed_in": "r²SCAN", "before_relaxation": {"source": "a calculated one from the Open Quantum Materials Database", "space_group": "F-43m", "cell": {"a": 5.943}, "sites": [["Nb", "4a", 0, 0, 0], ["Mn", "4c", 0.25, 0.25, 0.25], ["Fe", "4d", 0.75, 0.75, 0.75], ["Al", "4b", 0.5, 0.5, 0.5]]}}, "notes_on_the_results": {"notes": ["The formation energy is relative to bcc Nb, antiferromagnetic δ-Mn (lower in r²SCAN than its usual form), ferromagnetic bcc Fe and fcc Al.", "Its electrons could fill whole bands, but these overlap the next by at least 1.01 eV."]}, "run_times": {"relaxation_and_ground_state": ["The learned potential PET-OMat, first guess at the structure, which DFT may not use (4 atoms): 9 s on 4 vCPUs (Intel Xeon).", "r²SCAN single point, 2 runs (4 atoms, spin-polarised): 9 s (8×8×8 k-mesh, light settings) and 11 s (6×6×6 k-mesh) on 4 vCPUs (Intel Xeon).", "r²SCAN relaxation (4 atoms, 9×9×9 k-mesh, spin-polarised, 4 steps): 14 s on 4 vCPUs (Intel Xeon).", "r²SCAN relaxation, 2 runs (spin-polarised): 12 s (4 atoms, 15×15×15 k-mesh, 4 steps) and 25 s (8 atoms, 360 k-points, 7 steps) on 16 vCPUs (Intel Xeon).", "r²SCAN single point, 11 runs (spin-polarised): from 6 s (4 atoms, 8×8×8 k-mesh, light settings) to 87 s (8 atoms, 768 k-points) on 4 vCPUs (Intel Xeon), summing to 5.0 min.", "r²SCAN single point with band energies, 2 runs (4 atoms, 15×15×15 k-mesh, spin-polarised): 27 s (bands at 27 k-points) and 34 s (bands at 132 k-points) on 4 vCPUs (Intel Xeon).", "Together these used 37 vCPU-minutes."]}}